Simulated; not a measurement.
{"formula": "MgInGaS4", "space_group": "I-4", "property": "lattice thermal conductivity", "of": {"temperature_K": 300}, "method": {"name": "the phonons' Boltzmann equation with three-phonon, four-phonon and isotope scattering, and wave-like tunnelling between branches, on forces from r²SCAN", "program": "The DFT code, phono3py 4.13 and FourPhonon 1.3, with our own scripts for the force constants", "known_error": "In our test of r²SCAN near 300 K on 44 crystals that are bonded in three dimensions, it lay typically 13% above single crystals' measured values and 50% above polycrystals', and one in ten was off by a factor of 2."}, "notes": ["In and Ga are ordered here on sites with like surroundings, over which a real sample may mix them at random. The conductivity is the ordered model's. Scattering by disorder is left out, so the disordered alloy's may be several times lower, above all where it mixes unlike masses.", "The conductivity is a mean over directions, for the perfect lattice as it is at 0 K, whether or not that survives to this temperature.", "The force constants were fitted to the forces in 206 randomly displaced supercells, with Born charges found by perturbation theory with r²SCAN.", "The strongest bonds set the cubic forces' share, which says little of a loosely held atom.", "The carriers' medians are weighted by the heat that each mode carries, and that of the free path needn't be the product of the other two. These medians follow whichever modes still carry the heat, so more scattering can raise them.", "Branches are counted from the lowest at each wavevector.", "The phonons' mesh has 1,210 wavevectors, and a listed mode's share of the heat is that of all its equivalent wavevectors together. The modes nearest Γ also stand for the longer waves that the mesh misses, so their shares, and those of the lowest frequencies, depend on the mesh.", "Tunnelling between branches is in the conductivity, and is left out of the shares of the heat and of the medians.", "The grains' walls are taken to scatter every phonon. The values by axis within one grain include tunnelling.", "Wavevectors q are in the reciprocal axes of the conventional cell.", "The remaining notes are on the crystal's structure and ground state.", "The gap in r²SCAN is typically 20 to 30% too narrow, by our tests."], "structure": {"cell": {"a": 5.486, "c": 10.979}, "sites": [["Mg", "2a", 0, 0, 0], ["In", "2c", 0, 0.5, 0.25], ["Ga", "2b", 0, 0, 0.5], ["S", "8g", 0.2222, 0.251, 0.6242]], "relaxed_in": "r²SCAN", "starting_structure": "a calculated one, made by putting other elements into a structure from the Materials Project or the Crystallography Open Database and relaxing it with the learned potential PET-OMat"}, "values": {"conductivity_W_per_m_K": 8.2, "conductivity_by_axis_W_per_m_K": {"a": 7.7, "b": 7.7, "c": 9.2}, "isotopically_pure_conductivity_W_per_m_K": 8.3, "conductivity_in_100_nm_grains_W_per_m_K": 4.1, "conductivity_by_axis_within_one_100_nm_grain_W_per_m_K": {"a": 4.0, "b": 4.0, "c": 4.4}, "frequency_below_which_heat_is_carried_in_100_nm_grains_cm-1": {"50%": 55, "90%": 110}, "percent_of_heat_by_the_lowest_three_branches_in_100_nm_grains": 72, "lattice_thermal_diffusivity_mm2_per_s": 5.2, "isochoric_heat_capacity_MJ_per_m3_K": 1.57, "heat_carriers": {"median_free_path_nm": 93, "median_speed_km_per_s": 2.3, "median_lifetime_ps": 36, "percent_of_heat_capacity_that_carries_half_the_heat": 1.1}, "frequency_below_which_heat_is_carried_cm-1": {"50%": 42, "90%": 97}, "percent_of_heat_by_frequency_cm-1": {"0 to 20": 13, "20 to 40": 35, "40 to 60": 28, "60 to 80": 8, "80 to 100": 8, "100 to 120": 5, "over 120": 4}, "percent_of_heat_by_branch": {"1": 31, "2": 28, "3": 25, "4": 6, "5": 5, "6": 2, "7 to 21": 3}, "modes_that_carry_the_most_heat": [{"branch": 3, "at": "q = (1/11, 0, 0)", "equivalent_wavevectors": 4, "frequency_cm-1": 21, "speed_km_per_s": 3.8, "lifetime_ps": 140, "percent_of_heat": 3.8}, {"branch": 2, "at": "q = (1/11, 0, 0)", "equivalent_wavevectors": 4, "frequency_cm-1": 16, "speed_km_per_s": 2.8, "lifetime_ps": 250, "percent_of_heat": 3.6}, {"branch": 3, "at": "q = (1/11, 0, 1/5)", "equivalent_wavevectors": 8, "frequency_cm-1": 36, "speed_km_per_s": 4.2, "lifetime_ps": 61, "percent_of_heat": 3.6}, {"branch": 1, "at": "q = (1/11, 0, 0)", "equivalent_wavevectors": 4, "frequency_cm-1": 15, "speed_km_per_s": 3.0, "lifetime_ps": 200, "percent_of_heat": 3.1}, {"branch": 3, "at": "q = (0, 0, 1/5)", "equivalent_wavevectors": 2, "frequency_cm-1": 25, "speed_km_per_s": 4.0, "lifetime_ps": 160, "percent_of_heat": 2.6}, {"branch": 2, "at": "q = (1/11, 0, 1/5)", "equivalent_wavevectors": 8, "frequency_cm-1": 26, "speed_km_per_s": 3.0, "lifetime_ps": 74, "percent_of_heat": 2.1}, {"branch": 1, "at": "q = (1/11, 0, 1/5)", "equivalent_wavevectors": 8, "frequency_cm-1": 16, "speed_km_per_s": 2.0, "lifetime_ps": 160, "percent_of_heat": 2.0}, {"branch": 2, "at": "q = (1/11, 1/11, 1/5)", "equivalent_wavevectors": 8, "frequency_cm-1": 23, "speed_km_per_s": 2.3, "lifetime_ps": 110, "percent_of_heat": 1.7}], "heat_capacity_weighted_anharmonic_linewidth_percent_of_frequency": 0.93, "cubic_forces_at_classical_thermal_displacements_percent_of_harmonic": 19, "four_phonon_percent_of_heat_carrying_phonons_scattering": 7, "tunnelling_percent_of_conductivity": 1}, "ground_state": {"method": "r²SCAN", "program": "dft", "energy_above_hull_meV_per_atom": 28, "magnetic_order": "none"}, "notes_on_the_results": {"notes": ["The conductivity would be 8% higher without four-phonon scattering, and unchanged in the relaxation-time approximation.", "Our own correction for the longest sound waves, which phono3py's mesh samples poorly, gives 13% of the conductivity.", "By the fitted force constants, the lowest optical mode at Γ is 101 cm⁻¹, moving the atoms mostly perpendicular to c, with 39% of its kinetic energy on In, 28% on S, 22% on Ga and 11% on Mg; and the lowest mode of the waves that double the cell, at q = (1/2, 0, 1/2), is 48 cm⁻¹, with 49% of its kinetic energy on In, 29% on S and 16% on Ga. A mode can be low because its atoms are heavy, so these shares needn't show which atom is held most loosely.", "A separate calculation of its harmonic spectrum, by frozen waves, found no imaginary mode at its own wavevectors."]}, "run_times": {"this_property": ["Drawing of randomly displaced supercells: 1 s on 4 vCPUs (AMD EPYC).", "r²SCAN single point, 54 runs: from 6 s (35 atoms, 12 k-points) to 19 s (35 atoms, 24 k-points) on 16 vCPUs (AMD EPYC), summing to 9.0 min.", "r²SCAN single point, 156 runs: from 9 s (21 atoms, 9 k-points) to 28 s (35 atoms, 9 k-points) on 4 vCPUs (AMD EPYC), summing to 47 min.", "r²SCAN DFPT permittivity and Born charges with their ground state (7 atoms, 5×5×5 k-mesh, further k-points of its own for the field's response): 11 s on 16 vCPUs (AMD EPYC).", "phono3py and FourPhonon, phonon Boltzmann transport with three-phonon scattering and randomly sampled four-phonon processes, after a fit of force constants to given forces (7 atoms, 1,210 three-phonon q-points): 6.5 min on 16 vCPUs (AMD EPYC).", "Together these used 7.3 vCPU-hours."]}}